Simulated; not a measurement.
{"formula": "Y3BiTe2", "space_group": "Immm", "property": "plasma frequency and Fermi velocity", "method": {"name": "r²SCAN+rVV10", "program": "The DFT code and BoltzTraP2 26.3.1", "known_error": "In our tests on 28 metals, its plasma frequencies missed the measured ones by 13% in the median and were mostly too high, most of all in the magnets Fe and FeSn, at 1.7 and 2.6 times the measured."}, "notes": ["BoltzTraP2 interpolated the bands from 454 irreducible k-points. The sums over the Fermi surface are at 300 K, without spin–orbit coupling. The plasma frequency is Drude's, unscreened. All electrons are taken to have one mean free path λ, which isn't calculated. Correlations that make electrons heavier are left out."], "values": {"plasma_frequency_eV": 4.67, "rms_fermi_velocity_1e5_m_per_s": 7.24, "resistivity_times_mean_free_path_1e-16_ohm_m2": 17.0, "lowest_plasma_frequency_eV": 4.42, "highest_plasma_frequency_eV": 4.92, "resistivity_times_mean_free_path_along_best_axis_1e-16_ohm_m2": 15.9, "resistivity_times_mean_free_path_along_worst_axis_1e-16_ohm_m2": 18.7}, "structure": {"cell": {"a": 4.393, "b": 6.191, "c": 13.088}, "sites": [["Y", "2a", 0, 0, 0], ["Y", "4i", 0, 0, 0.3333], ["Bi", "2d", 0.5, 0, 0.5], ["Te", "4j", 0.5, 0, 0.1665]], "relaxed_in": "r²SCAN+rVV10", "starting_structure": "a calculated one from the Alexandria database"}, "ground_state": {"method": "r²SCAN+rVV10", "program": "dft", "energy_above_hull_meV_per_atom": 14, "magnetic_order": "none"}, "notes_on_the_results": {"notes": ["The plasma frequency is 4.92 eV along b, 4.66 along a and 4.42 along c, with a root mean square of 4.67. On their own k-mesh, these sums have 0.47 states per eV and atom at the Fermi level.", "The resistivity times λ is 15.9 × 10⁻¹⁶ Ω m² along b, 16.6 along a and 18.7 along c, with a harmonic mean of 17.0."]}, "run_times": {"this_property": ["r²SCAN+rVV10 single point with band energies (6 atoms, 243 k-points, bands at 77 k-points): 19 s on 4 vCPUs (AMD EPYC).", "r²SCAN+rVV10 single point with band energies, 4 runs (6 atoms, 243 k-points): from 8 s (bands at 192 k-points) to 16 s (bands at 320 k-points) on 16 vCPUs (AMD EPYC), summing to 53 s.", "BoltzTraP2, band interpolation and Boltzmann transport, 3 runs (6 atoms, 4 bands): from 7 s (77 irreducible k-points) to 11 s (454 irreducible k-points) on 4 vCPUs (AMD EPYC), summing to 27 s.", "Together these used 17 vCPU-minutes."]}}